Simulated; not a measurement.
{"case": "Cu as an interstitial at the interface of SiO₂ on Si₀.₇₅Ge₀.₂₅(001)", "method": "The results below are calculated by density functional theory, and not measured. Each follows the name of its functional. The learned potential PET-MAD relaxed 267 starting structures. From its lowest, the roomiest holes, forms found in other regions and displacements of the best, r²SCAN in our DFT code (PAW, 500 eV, Gaussian smearing of 0.1 eV) relaxed 49 to 0.02 eV/Å on a shifted 3×3 k-mesh, and gave the listed sites' values on 5×5. The slab has a dipole correction. Its two ends are held, at the distance that PET-MAD's relaxation or else the clean cell gave, unless r²SCAN's stress across it was over 0.3 GPa and so reset that. HSE06, also in our DFT code, ran on the whole cell at r²SCAN's structures. Its value is its difference from r²SCAN on 3×3, added to r²SCAN's. Taking that on 2×2 instead moves the energies and shifts that are given by up to 0.08 eV. For the lower density, only each region's lowest site, and any undistorted rival of a distorted one, were relaxed again by r²SCAN in a wider cell, with spin where they had it and values on 3×3. The meshes leave a change of under about 0.03 eV between the densities unresolved. A site has spin only where a moment is given, but HSE06 also allows it on the others that have no wide gap. Nothing has spin–orbit coupling.", "check_against_measurements": "This method failed its check against measurements: at Si/SiO₂, r²SCAN missed six segregation energies from silicon's interior by 0.46 eV (root mean square), binding all five donors and acceptors 0.4 to 0.5 eV too weakly, and HSE06 did no better. Four energies that involve the oxide's interior put the dopant 2.5 to 4.6 eV too high there, and five potential steps missed measured changes in the band offset, mostly at unknown densities of dopant, by 1.06 eV, against 0.64 eV for guessing no change. No measurement tested the offsets themselves, which site is lowest, or any interface but SiO₂ on Si and on SiC.", "numerical_checks": "In 13 cases at insulators, r²SCAN single points in VASP came within 0.06 eV of our DFT code's for one segregation energy each and any shift, and a finer k-mesh moved those by up to 0.03 eV. A longer search found one lower site for that energy, of N by 0.18 eV, and a form of Se in Si that only a dense sheet can take.", "limits": "This is one ordered interface at 0 K, with one dopant atom in each cell. It has no steps, dislocations, vacancies, clusters or second phases, which can dominate a real sample, and nothing tests whether so much of the dopant would dissolve.", "interface": "Calculated figures here are r²SCAN's, unless another method is named. The slab has 29 Å of Si₀.₇₅Ge₀.₂₅(001), at r²SCAN's lattice constant (a = 5.495 Å), under 17 Å of SiO₂. The Si₀.₇₅Ge₀.₂₅ is an ordered stand-in for the random alloy, in which every atom has one Ge and three Si neighbours. Its planes come in pairs, alternately of pure Si and half Ge, and it ends in one plane of pure Si, so no Ge bonds to O. The oxide is one small network of SiO₄ tetrahedra, of about 2.2 g/cm³ on average, which stands in for the glass but repeats with the cell. The middle of its widest cage is about 3.0 Å from the nearest atom. No bond dangles, and hydrogen closes both outer faces. The cell has four Si atoms that bond both to O and to the semiconductor, with which they are counted. They lie in one plane, and each has two O neighbours. Two O atoms each bridge two of them. It is from 144 networks that were annealed by switching bonds under a model of springs. Of the denser ones, the learned potential PET-MAD picked and annealed four of low energy, and r²SCAN's energies chose among those. A real interface has many local structures, and this is only one. It was relaxed in r²SCAN with its top free, and its outer atoms at both ends are held from then on. Two dozen coolings of 3 ps with PET-MAD, which began at 700 to 1900 K, all returned to it.", "definitions": "The segregation energy is that of the cell with Cu on the lowest site found at the interface, less that with it on the lowest found in one side's interior, both as an interstitial. It is negative where the dopant prefers the interface, which reaches from about 3.9 Å under the boundary to 2.7 Å over it. The boundary is the height at which Si₀.₇₅Ge₀.₂₅, below, meets SiO₂. The energies in sites count from that lowest site at the interface. Every cell is neutral and has one dopant, so in an interior too the dopants form a sheet. Its carriers can pass to the other side, 1 to 2 nm away, so that reference isn't a bulk crystal's at a set Fermi level. The shift, or potential step, is the rise that the dopant gives to the bands of SiO₂ against those of Si₀.₇₅Ge₀.₂₅, from the electrostatic potential at each side's deep atoms. Cu was also tried in place of Ge, O or Si, with DFT only where the potential put that near the lowest. Sites that replace different atoms are compared at the chemical potentials that the crystals Si, Ge and SiO₂ set, which is the oxygen-poor limit, with silica or germania in the quartz form.", "warnings": ["Some of these results are doubtful; see the notes after them."], "dopant_density_in_1e14_per_cm2": 1.66, "segregation_energy_eV": {"from the interior of Si₀.₇₅Ge₀.₂₅": {"r2SCAN": 0.1, "HSE06": 0.1}, "from the interior of SiO₂": {"r2SCAN": null, "HSE06": null}}, "potential_step_eV": {"r2SCAN": -0.37, "HSE06": -0.43}, "lowest_site_at_the_interface": {"relaxed_in": "r2SCAN", "place": "the interface", "sort": "as an interstitial", "height_over_the_boundary_A": -4.5, "neighbours": "9 Si at 2.39 to 2.86 Å and 1 Ge at 2.49 Å"}, "partition_energy_eV": {"inside SiO₂ less inside Si₀.₇₅Ge₀.₂₅": {"r2SCAN": null, "HSE06": null}}, "at_a_lower_density_in_r2SCAN": {"dopant_density_in_1e14_per_cm2": 0.83, "segregation_energy_eV": {"from the interior of Si₀.₇₅Ge₀.₂₅": 0.08, "from the interior of SiO₂": null}, "potential_step_eV": -0.26, "neighbours_at_the_interface": "9 Si at 2.40 to 2.83 Å and 1 Ge at 2.51 Å"}, "sites": [{"relaxed_in": "r2SCAN", "place": "the interior of Si₀.₇₅Ge₀.₂₅", "sort": "as an interstitial", "height_over_the_boundary_A": -15.7, "neighbours": "6 Si at 2.36 to 2.62 Å and 1 Ge at 2.62 Å", "counts_as_the_interface": false, "energy_eV": {"r2SCAN": -0.1}}, {"relaxed_in": "r2SCAN", "place": "the interior of Si₀.₇₅Ge₀.₂₅", "sort": "as an interstitial", "height_over_the_boundary_A": -11.3, "neighbours": "6 Si at 2.36 to 2.62 Å and 1 Ge at 2.62 Å", "counts_as_the_interface": false, "energy_eV": {"r2SCAN": -0.1, "HSE06": -0.1}}, {"relaxed_in": "r2SCAN", "place": "the interface", "sort": "as an interstitial", "height_over_the_boundary_A": -4.5, "neighbours": "9 Si at 2.39 to 2.86 Å and 1 Ge at 2.49 Å", "counts_as_the_interface": true, "energy_eV": {"r2SCAN": 0.0, "HSE06": 0.0}, "potential_step_eV": {"r2SCAN": -0.37, "HSE06": -0.43}}, {"relaxed_in": "r2SCAN", "place": "the interface", "sort": "as an interstitial", "height_over_the_boundary_A": -3.5, "neighbours": "5 Si at 2.33 to 2.63 Å and 2 Ge at 2.67 Å", "counts_as_the_interface": true, "energy_eV": {"r2SCAN": 0.12}, "potential_step_eV": {"r2SCAN": -0.4}}, {"relaxed_in": "r2SCAN", "place": "the interface", "sort": "as an interstitial", "height_over_the_boundary_A": -3.4, "neighbours": "5 Si at 2.35 to 2.58 Å and 3 Ge at 2.55 to 2.84 Å", "counts_as_the_interface": true, "energy_eV": {"r2SCAN": 0.11}, "potential_step_eV": {"r2SCAN": -0.34}}, {"relaxed_in": "r2SCAN", "place": "the interface", "sort": "as an interstitial", "height_over_the_boundary_A": -1.9, "neighbours": "5 Si at 2.40 to 2.77 Å and 2 Ge at 2.48 to 2.59 Å", "counts_as_the_interface": true, "energy_eV": {"r2SCAN": 0.08, "HSE06": 0.06}, "potential_step_eV": {"r2SCAN": -0.18, "HSE06": -0.22}}, {"relaxed_in": "r2SCAN", "place": "the second atomic layer of Si₀.₇₅Ge₀.₂₅", "sort": "in place of Si", "height_over_the_boundary_A": -1.9, "neighbours": "3 Si at 2.29 to 2.34 Å and 1 Ge at 2.40 Å", "replaces_atom": 8, "counts_as_the_interface": true, "energy_eV": {"r2SCAN": 0.05}, "potential_step_eV": {"r2SCAN": 0.31}}, {"relaxed_in": "r2SCAN", "place": "the interior of SiO₂", "sort": "in place of O", "height_over_the_boundary_A": 7.8, "neighbours": "2 Si at 2.23 to 2.27 Å", "replaces_atom": 126, "moved_off_that_site_A": 1.2, "moment_muB": {"r2SCAN": 1.0}, "counts_as_the_interface": false, "energy_eV": {"r2SCAN": 1.72}}, {"relaxed_in": "r2SCAN", "place": "the interior of SiO₂", "sort": "as an interstitial", "height_over_the_boundary_A": 7.9, "neighbours": "1 O at 2.14 Å", "moment_muB": {"r2SCAN": 1.0}, "counts_as_the_interface": false, "energy_eV": {"r2SCAN": 1.72, "HSE06": 1.37}, "raises_the_upper_ends_levels_against_the_lowers_by_eV": {"r2SCAN": -0.1}}, {"relaxed_in": "r2SCAN", "place": "the interior of SiO₂", "sort": "as an interstitial", "height_over_the_boundary_A": 9.9, "neighbours": "1 O at 2.31 Å", "moment_muB": {"r2SCAN": 1.0}, "counts_as_the_interface": false, "energy_eV": {"r2SCAN": 1.79}, "raises_the_upper_ends_levels_against_the_lowers_by_eV": {"r2SCAN": -0.32}}], "change_in_an_electrons_potential_energy": {"about": "In r²SCAN, with the dopant on that lowest site: the median over the other atoms in slices of 4 Å, against the deep atoms of Si₀.₇₅Ge₀.₂₅.", "height_over_the_boundary_A": [-29, -27, -22, -18, -14, -10, -6, -2, 2, 6, 10, 14, 17], "eV": [0.0, 0.0, 0.0, 0.0, -0.02, -0.09, -0.25, -0.37, -0.37, -0.37, -0.37, -0.37, -0.37]}, "why_null": ["For r²SCAN's segregation energy from SiO₂, HSE06's segregation energy from SiO₂, r²SCAN's partition energy, HSE06's partition energy and the lower density's energy from SiO₂: such values for the interior of SiO₂ missed measurements by 2.5 eV or more, so the calculated energies in the oxide are given only in sites."], "structures": {"about": "Cartesian positions in Å, both relaxed in r²SCAN. The doped one has the lowest site at the interface, and began from PET-MAD's relaxed structure. Atoms count from 1.", "cell": [[7.7711, 0.0, 0.0], [0.0, 7.7711, 0.0], [0.0, 0.0, 60.6034]], "boundary_z": 36.75, "held_atoms": [81, 82, 83, 84, 85, 86, 87, 88, 89, 90, 91, 92, 93, 94, 95, 96, 97, 98, 105, 108, 119, 120, 121, 122, 143, 144, 148, 149, 162], "clean": ["Si 6.078 1.898 36.127", "Si 5.504 5.897 36.236", "Si 1.533 2.021 36.239", "Si 2.359 5.740 36.272", "Ge 5.836 3.930 34.938", "Si 5.748 7.756 34.843", "Ge 1.997 7.765 35.046", "Si 1.937 3.900 34.893", "Ge 3.876 3.869 33.500", "Si 3.837 0.013 33.499", "Ge 0.017 7.734 33.572", "Si 0.004 3.924 33.527", "Si 3.872 1.922 32.124", "Si 3.852 5.846 32.146", "Si 0.005 1.953 32.203", "Si 7.770 5.821 32.138", "Si 5.842 1.911 30.825", "Si 5.811 5.859 30.816", "Si 1.918 1.970 30.807", "Si 1.929 5.806 30.785", "Ge 5.847 3.883 29.454", "Si 5.804 0.002 29.433", "Ge 1.953 0.007 29.431", "Si 1.906 3.882 29.422", "Ge 3.862 3.880 28.041", "Si 3.898 0.006 28.034", "Ge 7.741 7.770 28.027", "Si 0.003 3.886 28.028", "Si 3.880 1.925 26.657", "Si 3.880 5.846 26.668", "Si 7.759 1.962 26.656", "Si 7.761 5.809 26.655", "Si 5.819 1.923 25.308", "Si 5.818 5.848 25.312", "Si 1.935 1.964 25.314", "Si 1.938 5.807 25.317", "Ge 5.842 3.887 23.938", "Si 5.800 -0.001 23.937", "Ge 1.959 -0.001 23.943", "Si 1.917 3.886 23.939", "Ge 3.857 3.885 22.535", "Si 3.897 0.000 22.536", "Ge 7.744 7.770 22.538", "Si 0.013 3.886 22.538", "Si 3.879 1.923 21.163", "Si 3.879 5.848 21.163", "Si 7.766 1.962 21.165", "Si 7.766 5.809 21.164", "Si 5.823 1.923 19.818", "Si 5.823 5.847 19.818", "Si 1.937 1.962 19.817", "Si 1.937 5.809 19.816", "Ge 5.845 3.885 18.445", "Si 5.805 0.000 18.445", "Ge 1.959 0.000 18.444", "Si 1.919 3.885 18.444", "Ge 3.860 3.885 17.041", "Si 3.902 0.000 17.043", "Ge 7.745 0.000 17.041", "Si 0.016 3.885 17.043", "Si 3.882 1.923 15.669", "Si 3.882 5.848 15.670", "Si 7.768 1.963 15.669", "Si 7.768 5.808 15.669", "Si 5.825 1.925 14.323", "Si 5.825 5.846 14.323", "Si 1.940 1.960 14.323", "Si 1.940 5.811 14.323", "Ge 5.845 3.886 12.947", "Si 5.808 0.000 12.954", "Ge 1.960 0.000 12.947", "Si 1.923 3.885 12.955", "Ge 3.858 3.886 11.545", "Si 3.908 0.000 11.554", "Ge 7.743 0.000 11.545", "Si 0.022 3.886 11.554", "Si 3.885 1.919 10.178", "Si 3.885 5.852 10.178", "Si 7.771 1.967 10.179", "Si 7.771 5.805 10.179", "Si 5.828 1.943 8.837", "Si 5.828 5.828 8.837", "Si 1.943 1.943 8.837", "Si 1.943 5.828 8.837", "Ge 5.828 3.886 7.463", "Si 5.828 0.000 7.463", "Ge 1.943 0.000 7.463", "Si 1.943 3.886 7.463", "H 4.639 3.886 6.500", "H 7.017 3.886 6.500", "H 6.982 0.000 6.528", "H 4.674 0.000 6.528", "H 3.132 0.000 6.500", "H 0.754 0.000 6.500", "H 0.789 3.886 6.528", "H 3.097 3.886 6.528", "Si 1.679 1.050 52.481", "Si 4.828 1.709 52.430", "Si 5.708 2.618 49.634", "Si 2.192 5.309 46.961", "Si 3.246 2.500 47.759", "Si 3.583 0.050 45.852", "Si 0.408 5.369 44.372", "Si 7.330 2.585 43.674", "Si 5.673 6.697 53.103", "Si 6.471 5.452 39.114", "Si 0.848 1.687 49.644", "Si 0.660 5.864 52.518", "Si 1.592 6.128 39.198", "Si 4.865 2.544 41.708", "Si 6.780 0.115 45.520", "Si 2.473 6.893 43.010", "Si 6.314 5.527 50.450", "Si 2.009 1.757 41.981", "Si 6.105 2.251 39.030", "Si 1.358 1.457 39.128", "Si 4.096 5.524 40.944", "Si 0.080 6.860 48.335", "H 1.034 1.482 53.723", "H 5.145 3.003 53.045", "H 1.519 4.835 53.103", "H 4.683 6.057 53.972", "O 3.940 5.775 36.702", "O 4.717 2.308 48.401", "O 1.003 2.541 42.951", "O 2.837 7.581 44.433", "O 5.131 1.861 40.260", "O 1.892 7.709 39.144", "O 7.511 1.467 39.168", "O 3.085 1.431 46.548", "O 4.602 4.114 41.515", "O 1.657 0.186 42.106", "O 6.360 3.845 39.051", "O 3.552 1.943 42.427", "O 3.183 6.577 46.803", "O 2.723 5.399 40.089", "O 7.180 4.125 44.143", "O 6.387 6.038 37.602", "O 1.572 5.553 37.682", "O 1.473 5.628 43.175", "O 5.177 0.104 45.642", "O 5.400 1.847 37.623", "O 7.171 6.200 53.504", "O 1.528 7.214 52.289", "O 1.319 5.033 45.647", "O 7.261 1.541 44.912", "O 7.687 1.903 36.373", "O 5.601 0.539 53.247", "O 3.244 1.429 52.516", "O 1.869 2.241 40.446", "O 3.824 6.472 42.227", "O 2.107 2.334 48.888", "O 0.114 5.846 39.786", "O 5.560 4.151 50.108", "O 0.990 1.846 51.244", "O 6.501 6.344 49.065", "O 0.839 0.116 49.308", "O 1.996 2.160 37.808", "O 0.016 5.309 51.121", "O 6.138 2.252 42.645", "O 7.269 6.691 44.551", "O 5.406 6.317 51.535", "O 7.231 2.360 49.160", "O 7.463 7.628 46.965", "O 3.104 4.016 47.231", "O 1.102 5.622 48.117", "O 5.280 6.094 40.001", "O 5.322 1.673 50.885"], "doped": ["Si 6.078 1.913 36.086", "Si 5.510 5.884 36.197", "Si 1.529 2.059 36.243", "Si 2.371 5.716 36.279", "Ge 5.838 3.932 34.880", "Si 5.744 7.759 34.810", "Ge 2.018 7.775 35.124", "Si 1.935 3.910 34.862", "Ge 3.868 3.873 33.455", "Si 3.763 0.023 33.489", "Ge 0.100 7.731 33.578", "Si 0.011 3.928 33.478", "Si 3.851 1.930 32.071", "Si 3.830 5.849 32.095", "Si 0.021 1.955 32.153", "Si 7.781 5.821 32.082", "Si 5.839 1.916 30.753", "Si 5.806 5.848 30.734", "Si 1.913 1.978 30.737", "Si 1.924 5.804 30.714", "Ge 5.844 3.878 29.348", "Si 5.802 0.002 29.353", "Ge 1.951 0.010 29.361", "Si 1.901 3.885 29.350", "Ge 3.840 3.880 27.949", "Si 3.893 0.007 27.955", "Ge 7.741 7.772 27.946", "Si 0.018 3.887 27.936", "Si 3.874 1.923 26.577", "Si 3.875 5.850 26.589", "Si 7.761 1.962 26.576", "Si 7.763 5.811 26.576", "Si 5.817 1.922 25.233", "Si 5.816 5.851 25.238", "Si 1.932 1.962 25.232", "Si 1.936 5.809 25.236", "Ge 5.840 3.888 23.862", "Si 5.798 0.000 23.859", "Ge 1.957 -0.001 23.858", "Si 1.915 3.886 23.859", "Ge 3.856 3.886 22.455", "Si 3.897 0.000 22.453", "Ge 7.741 7.770 22.455", "Si 0.011 3.887 22.457", "Si 3.880 1.924 21.081", "Si 3.879 5.848 21.081", "Si 7.763 1.963 21.084", "Si 7.763 5.809 21.082", "Si 5.822 1.924 19.734", "Si 5.822 5.847 19.733", "Si 1.936 1.963 19.736", "Si 1.936 5.809 19.735", "Ge 5.844 3.885 18.360", "Si 5.804 0.000 18.360", "Ge 1.958 0.000 18.362", "Si 1.917 3.885 18.361", "Ge 3.858 3.885 16.956", "Si 3.900 0.000 16.959", "Ge 7.744 0.000 16.956", "Si 0.015 3.886 16.958", "Si 3.881 1.923 15.584", "Si 3.881 5.849 15.584", "Si 7.768 1.963 15.583", "Si 7.768 5.808 15.583", "Si 5.825 1.925 14.237", "Si 5.825 5.846 14.237", "Si 1.939 1.960 14.236", "Si 1.939 5.811 14.236", "Ge 5.845 3.886 12.860", "Si 5.808 0.000 12.867", "Ge 1.959 0.000 12.859", "Si 1.922 3.886 12.866", "Ge 3.857 3.886 11.456", "Si 3.908 0.000 11.465", "Ge 7.743 0.000 11.456", "Si 0.022 3.886 11.465", "Si 3.885 1.919 10.089", "Si 3.885 5.852 10.089", "Si 7.771 1.967 10.088", "Si 7.771 5.805 10.088", "Si 5.828 1.943 8.745", "Si 5.828 5.828 8.745", "Si 1.943 1.943 8.745", "Si 1.943 5.828 8.745", "Ge 5.828 3.886 7.371", "Si 5.828 0.000 7.371", "Ge 1.943 0.000 7.371", "Si 1.943 3.886 7.371", "H 4.639 3.886 6.409", "H 7.017 3.886 6.409", "H 6.982 0.000 6.437", "H 4.674 0.000 6.437", "H 3.132 0.000 6.409", "H 0.754 0.000 6.409", "H 0.789 3.886 6.437", "H 3.097 3.886 6.437", "Si 1.679 1.050 52.481", "Si 4.828 1.709 52.430", "Si 5.707 2.621 49.632", "Si 2.183 5.303 46.951", "Si 3.244 2.498 47.755", "Si 3.582 0.045 45.847", "Si 0.407 5.368 44.358", "Si 7.324 2.584 43.656", "Si 5.673 6.697 53.103", "Si 6.458 5.460 39.077", "Si 0.848 1.686 49.641", "Si 0.660 5.864 52.518", "Si 1.579 6.133 39.190", "Si 4.864 2.550 41.679", "Si 6.777 0.113 45.508", "Si 2.482 6.891 43.002", "Si 6.315 5.530 50.447", "Si 2.009 1.753 41.973", "Si 6.089 2.259 38.993", "Si 1.340 1.467 39.117", "Si 4.094 5.533 40.927", "Si 0.078 6.861 48.327", "H 1.034 1.482 53.723", "H 5.145 3.003 53.045", "H 1.519 4.835 53.103", "H 4.683 6.057 53.972", "O 3.955 5.743 36.694", "O 4.717 2.311 48.398", "O 1.007 2.531 42.952", "O 2.840 7.583 44.424", "O 5.114 1.873 40.224", "O 1.871 7.716 39.110", "O 7.493 1.474 39.146", "O 3.084 1.424 46.547", "O 4.605 4.121 41.490", "O 1.666 0.180 42.094", "O 6.344 3.853 39.009", "O 3.554 1.950 42.405", "O 3.176 6.569 46.791", "O 2.704 5.418 40.101", "O 7.176 4.127 44.118", "O 6.396 6.045 37.561", "O 1.584 5.526 37.687", "O 1.484 5.625 43.169", "O 5.175 0.093 45.640", "O 5.391 1.851 37.581", "O 7.171 6.200 53.504", "O 1.528 7.214 52.289", "O 1.303 5.028 45.642", "O 7.241 1.544 44.896", "O 7.683 1.926 36.358", "O 5.601 0.539 53.247", "O 3.244 1.429 52.516", "O 1.848 2.239 40.441", "O 3.838 6.476 42.221", "O 2.109 2.334 48.888", "O 0.095 5.854 39.765", "O 5.561 4.154 50.105", "O 0.990 1.843 51.242", "O 6.500 6.348 49.062", "O 0.839 0.117 49.298", "O 1.982 2.198 37.814", "O 0.016 5.311 51.119", "O 6.144 2.256 42.609", "O 7.271 6.694 44.533", "O 5.406 6.317 51.535", "O 7.231 2.360 49.159", "O 7.465 7.625 46.952", "O 3.095 4.010 47.219", "O 1.098 5.620 48.112", "O 5.261 6.099 39.961", "O 5.321 1.675 50.883", "Cu 5.782 -0.020 32.216"]}, "notes_on_the_results": {"warnings": ["In r²SCAN a site at the interface is only 0.08 eV over the interface's lowest and gives a shift of −0.18 eV, so the shift hangs on which is taken.", "The doped cell has a partly filled band. So its step includes the band bending in Si₀.₇₅Ge₀.₂₅ by any carriers that balance the dopant's charge, and isn't a change in the band offset."]}, "run_times": ["r²SCAN relaxation in our DFT code, 58 runs (168 to 337 atoms): 110 to 2,954 s each on 16 vCPUs (AMD EPYC).", "search of the dopant's sites with the learned potential PET-MAD (168 atoms): 950 s on 16 vCPUs (AMD EPYC).", "r²SCAN single point in our DFT code, 26 runs (2 to 336 atoms): 8 to 306 s each on 16 vCPUs (AMD EPYC).", "r²SCAN single point in our DFT code, 5 runs (168 to 337 atoms): 330 to 459 s each on 32 vCPUs (AMD EPYC).", "HSE06 single point in our DFT code, 4 runs (168 to 169 atoms): 171 to 819 s each on 32 vCPUs (AMD EPYC).", "HSE06 single point in our DFT code, 5 runs (169 atoms): 384 to 1,454 s each on 60 vCPUs (Intel Xeon).", "HSE06 single point in our DFT code (168 atoms): 164 s on 16 vCPUs (AMD EPYC).", "run in our DFT code that needed a larger machine, 2 runs (169 to 337 atoms): 1,118 to 1,127 s each on 32 vCPUs (AMD EPYC).", "run in our DFT code that needed a larger machine (169 atoms): 1,484 s on 60 vCPUs (AMD EPYC).", "r²SCAN relaxation in our DFT code (337 atoms): 906 s on 32 vCPUs (AMD EPYC).", "r²SCAN single point in our DFT code (337 atoms): 851 s on 60 vCPUs (Intel Xeon).", "r²SCAN band edges of a bulk crystal in our DFT code, 2 runs (8 atoms): 6 to 10 s each on 16 vCPUs (AMD EPYC).", "HSE06 band edges of a bulk crystal in our DFT code (8 atoms): 12 s on 16 vCPUs (AMD EPYC)."]}